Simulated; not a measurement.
{"formula": "Dy5C2Br9", "space_group": "P2_1/c", "property": "electric field gradients and quadrupole couplings", "method": {"name": "r²SCAN+rVV10", "program": "our DFT code", "known_error": "In our tests on 74 crystals, 83 quadrupole couplings of various elements lay typically 10% from the measured ones, and within 25% four times in five, though small ones can be far off."}, "notes": ["The gradients are for atoms at rest. Vzz is the tensor's principal value of largest size. A coupling is the size of eQVzz/h, for the isotope's tabulated quadrupole moment Q (Stone, IAEA, INDC(NDS)-0833, 2021). A site's number counts its element's sites in the structure's order.", "Any hyperfine field from the 4f moments of Dy is left out.", "The remaining notes are on the crystal's structure and ground state.", "Dy is calculated as trivalent, with its 4f electrons held in the core, so their moment and levels are left out. Its PAW file is pslibrary's, regenerated with an added f projector that was set by agreement with VASP.", "Dy is really divalent in salts such as its diiodide, but is held trivalent here. So this crystal may really lie above a mixture that holds Dy²⁺."], "caution": "Some of these results are doubtful; see the notes after them.", "structure": {"cell": {"a": 9.702, "b": 16.26, "c": 13.202, "beta": 121.04}, "sites": [["Dy", "4e", -0.0005, 0.0557, 0.2628], ["Dy", "4e", 0.0106, 0.6635, 0.7228], ["Dy", "4e", 0.165, 0.0437, 0.037], ["Dy", "4e", 0.2225, 0.6858, 0.5548], ["Dy", "4e", 0.3655, 0.5572, 0.8137], ["C", "4e", 0.072, 0.5303, 0.67], ["C", "4e", 0.1304, 0.5885, 0.6196], ["Br", "4e", 0.0856, 0.1975, 0.1692], ["Br", "4e", 0.0954, 0.0695, 0.6487], ["Br", "4e", 0.1039, 0.6914, 0.1414], ["Br", "4e", 0.2904, 0.1777, 0.9682], ["Br", "4e", 0.3104, 0.6829, 0.9403], ["Br", "4e", 0.3133, 0.5659, 0.4434], ["Br", "4e", 0.3156, 0.0592, 0.4603], ["Br", "4e", 0.4786, 0.0672, 0.2398], ["Br", "4e", 0.4809, 0.1814, 0.7446]], "relaxed_in": "r²SCAN+rVV10", "starting_structure": "a measured one from the Crystallography Open Database"}, "values": {"sites": {"Dy1": {"Vzz_1e21_V_per_m2": null}, "Dy2": {"Vzz_1e21_V_per_m2": null}, "Dy3": {"Vzz_1e21_V_per_m2": null}, "Dy4": {"Vzz_1e21_V_per_m2": null}, "Dy5": {"Vzz_1e21_V_per_m2": null}, "C1": {"Vzz_1e21_V_per_m2": -1.66, "asymmetry": 0.09}, "C2": {"Vzz_1e21_V_per_m2": -1.66, "asymmetry": 0.1}, "Br1": {"Vzz_1e21_V_per_m2": 5.02, "asymmetry": 0.34, "Vzz_axis": "towards a neighbouring Dy", "isotope": "79Br", "quadrupole_coupling_size_MHz": 37.5, "highest_NQR_line_MHz": 19.1}, "Br2": {"Vzz_1e21_V_per_m2": -8.48, "asymmetry": 0.54, "Vzz_axis": "at 87° to its shortest bond (to Dy)", "isotope": "79Br", "quadrupole_coupling_size_MHz": 63.3, "highest_NQR_line_MHz": 33.1}, "Br3": {"Vzz_1e21_V_per_m2": -12.3, "asymmetry": 0.62, "Vzz_axis": "at 88° to its shortest bond (to Dy)", "isotope": "79Br", "quadrupole_coupling_size_MHz": 91.8, "highest_NQR_line_MHz": 48.8}, "Br4": {"Vzz_1e21_V_per_m2": -9.7, "asymmetry": 0.81, "Vzz_axis": "at 86° to its shortest bond (to Dy)", "isotope": "79Br", "quadrupole_coupling_size_MHz": 72.4, "highest_NQR_line_MHz": 40.0}, "Br5": {"Vzz_1e21_V_per_m2": -13.8, "asymmetry": 0.9, "Vzz_axis": "at 88° to its shortest bond (to Dy)", "isotope": "79Br", "quadrupole_coupling_size_MHz": 103, "highest_NQR_line_MHz": 58.0}, "Br6": {"Vzz_1e21_V_per_m2": 0.8, "asymmetry": 0.49, "Vzz_axis": "at 64° to its shortest bond (to Dy)", "isotope": "79Br", "quadrupole_coupling_size_MHz": 5.98, "highest_NQR_line_MHz": 3.11}, "Br7": {"Vzz_1e21_V_per_m2": -12.4, "asymmetry": 0.79, "Vzz_axis": "at 86° to its shortest bond (to Dy)", "isotope": "79Br", "quadrupole_coupling_size_MHz": 92.8, "highest_NQR_line_MHz": 50.9}, "Br8": {"Vzz_1e21_V_per_m2": -9.49, "asymmetry": 0.82, "Vzz_axis": "at 88° to its shortest bond (to Dy)", "isotope": "79Br", "quadrupole_coupling_size_MHz": 70.8, "highest_NQR_line_MHz": 39.2}, "Br9": {"Vzz_1e21_V_per_m2": -8.37, "asymmetry": 0.56, "Vzz_axis": "at 90° to its shortest bond (to Dy)", "isotope": "79Br", "quadrupole_coupling_size_MHz": 62.5, "highest_NQR_line_MHz": 32.8}}}, "ground_state": {"method": "r²SCAN+rVV10", "program": "our DFT code", "energy_above_hull_meV_per_atom": 0, "magnetic_order_without_4f_moments": "none"}, "notes_on_the_results": {"notes": ["In 10²¹ V/m², Vzz comes out as −16.6 (asymmetry 0.34) at Dy1, −3.21 (asymmetry 0.71) at Dy2, +15.5 (asymmetry 0.67) at Dy3, −15.2 (asymmetry 0.39) at Dy4 and +5.58 (asymmetry 1.00) at Dy5. That isn't given as a value, since the 4f electrons are frozen as a round shell, which leaves out their own gradient.", "By Löwdin's projections, Br3's p orbital along the axis of Vzz holds 1.88 electrons, and the two across it 1.76 each on average; Br5's p orbital along the axis of Vzz holds 1.88 electrons, and the two across it 1.76 each on average; Br7's p orbital along the axis of Vzz holds 1.87 electrons, and the two across it 1.76 each on average. These counts move charge from anions to cations, so they compare only between sites with like neighbours, and to about 0.03 electron. In our tests an imbalance of under 0.2 electron followed the gradient poorly.", "Where the asymmetry is near 1, Vzz's sign and axis say little.", "The remaining notes are on the crystal's structure and ground state.", "At its size, the gap in r²SCAN+rVV10 is typically 20 to 40% too narrow, by our tests, and can be under half the real one."]}, "run_times": {"this_property": ["Our DFT code, r²SCAN+rVV10 single point with electric field gradients (64 atoms, 24 k-points): 2.0 min on 16 vCPUs (Intel Xeon).", "Our DFT code, r²SCAN+rVV10 single point (64 atoms, 24 k-points): 94 s on 16 vCPUs (AMD EPYC).", "Together these used 57 vCPU-minutes."]}}